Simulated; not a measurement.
{"formula": "Ti6Co7Ga16", "space_group": "I4/mmm", "property": "relaxed structure and formation energy", "method": {"name": "r²SCAN", "program": "dft", "known_error": "On magnetic metals in our tests, it missed measured formation enthalpies by 0.08 eV per atom and volumes by 2% on average. Its competing phases and elements may have used one too. Put on one zero, their energies agreed within 0.13 meV per atom in nine of ten, but about one magnetic run in fifty ended in another state."}, "notes": ["A learned potential took the relaxation's first steps, and DFT finished it. No distortion of lower symmetry was looked for, except any that an order of spins or orbitals brings, so the crystal may be unstable against one.", "The hull is built from a list of measured and predicted phases of these elements, in the same method. Most of those were relaxed by a learned potential and then loosely by DFT, which in a few left the potential's cell as it was.", "In our tests the cohesive energies of 22 transition metals missed by 0.4 eV per atom on average, and a compound carries its elements' errors in proportion.", "The states at the Fermi level are averaged over about 0.1 eV.", "A label such as Ti1 counts that element's sites, in the structure's order.", "The formation energy is relative to ω-Ti (lower in r²SCAN than its usual form), ferromagnetic fcc Co (lower in r²SCAN than its usual form) and α-Ga.", "r²SCAN puts the magnetic metals Cr, Fe and Co too low in energy beside many of their compounds, so one that has been made can seem unstable, most of all where that element is among its competing phases. In our tests, the formation energies of CoSb, Co₂P, Zr₂Co, HfCo₂, FeGe, FeSi and Cr₃Si lay about 0.1 to 0.2 eV per atom above measured ones, but those of Pt's alloys with Cr or Fe (CrPt₃, FePt, FePt₃ and Fe₃Pt) lay about as far below."], "caution": "Some of these results are doubtful; see the notes after them.", "values": {"formation_energy_eV_per_atom": -0.341, "energy_above_hull_meV_per_atom": 67, "cohesive_energy_eV_per_atom": 4.02, "band_gap_eV": 0.0, "states_at_fermi_level_per_eV_per_atom": 0.5, "unenhanced_sommerfeld_coefficient_mJ_per_K2_per_mol_of_atoms": 1.17, "density_g_per_cm3": 7.52, "volume_Å3_per_atom": 13.81, "magnetic_order": "ferrimagnetic", "kind_of_order_is_decided_in_this_method": true, "net_moment_μB_per_formula_unit": 2.48, "dimensions_of_bonding": 3, "is_polar": false, "nearest_neighbours_Å": {"Co–Ga": 2.39, "Ti–Ga": 2.6}, "neighbours": {"Ti1": "8 Ga (4 at 2.60 and 4 at 2.99 Å), 4 Co at 3.03 Å and 4 Ti at 3.23 Å", "Ti2": "8 Ga (4 at 2.61 and 4 at 2.88 Å), 4 Co (2 at 2.95 and 2 at 2.99 Å) and 4 Ti (2 at 3.23 and 2 at 3.38 Å)", "Co1": "8 Ga at 2.46 Å [cube]", "Co2 and Co3": "8 Ga at 2.39 to 2.56 Å and 4 Ti at 2.95 to 3.03 Å", "Ga1": "4 Co (1 at 2.46 and 3 at 2.56 Å), 6 Ga at 2.66 to 2.86 Å and 3 Ti (2 at 2.88 and 1 at 2.99 Å)", "Ga2": "3 Co (1 at 2.39 and 2 at 2.41 Å), 3 Ti (1 at 2.60 and 2 at 2.61 Å) and 3 Ga (1 at 2.66 and 2 at 2.69 Å)"}, "lowest_mixture_of_other_formulas": [{"formula": "TiCoGa5", "space_group": "P4/mmm", "share_of_atoms": 0.517, "formation_energy_eV_per_atom": -0.321, "structure_is_from": "the Materials Project"}, {"formula": "Co2TiGa", "space_group": "Fm-3m", "share_of_atoms": 0.335, "formation_energy_eV_per_atom": -0.509, "structure_is_from": "the Materials Project"}, {"formula": "TiGa2", "space_group": "I4_1/amd", "share_of_atoms": 0.148, "formation_energy_eV_per_atom": -0.483, "structure_is_from": "the Materials Project"}], "energy_above_that_mixture_meV_per_atom": 67}, "structure": {"cell": {"a": 8.311, "c": 11.599}, "sites": [["Ti", "4e", 0, 0, 0.3121], ["Ti", "8h", 0.2968, 0.2968, 0], ["Co", "2a", 0, 0, 0], ["Co", "4c", 0, 0.5, 0], ["Co", "8f", 0.25, 0.25, 0.25], ["Ga", "16n", 0, 0.2431, 0.1216], ["Ga", "16n", 0, 0.3089, 0.3465]], "relaxed_in": "r²SCAN", "before_relaxation": {"source": "a calculated one from the Materials Project", "space_group": "Fm-3m", "cell": {"a": 11.815}, "sites": [["Ti", "24e", 0.3065, 0, 0], ["Co", "4a", 0, 0, 0], ["Co", "24d", 0, 0.25, 0.25], ["Ga", "32f", 0.1212, 0.1212, 0.1212], ["Ga", "32f", 0.3458, 0.3458, 0.3458]]}}, "notes_on_the_results": {"notes": ["The crystal's relaxation began in space group Fm-3m with 29 atoms in the primitive cell, and didn't keep that symmetry.", "Another structure of this formula, one from the Materials Project in space group Fm-3m, lies 1 meV per atom above the crystal, which counts as a tie, and has nearly the same volume.", "DFT often gives a metal weak moments that the real one lacks, so this one's may not be real."]}, "run_times": {"relaxation_and_ground_state": ["The learned potential PET-OMat, first guess at the structure, which DFT may not use (29 atoms): 10 s on 4 vCPUs (Intel Xeon).", "r²SCAN single point, 2 runs (29 atoms): 24 s (5×5×5 k-mesh, light settings) and 35 s (3×3×3 k-mesh, spin-polarised) on 4 vCPUs (AMD EPYC).", "r²SCAN single point, 21 runs (spin-polarised): from 13 s (29 atoms, 128 k-points, light settings) to 4.5 min (29 atoms, 5×5×5 k-mesh, light settings) on 16 vCPUs (AMD EPYC), summing to 26 min.", "r²SCAN relaxation, 2 runs (29 atoms, 5×5×5 k-mesh, spin-polarised): 31 s (5 steps) and 2.0 min (8 steps) on 16 vCPUs (AMD EPYC).", "r²SCAN single point, 17 runs (29 atoms, 5×5×5 k-mesh, spin-polarised, light settings): 56 s to 4.8 min each on 16 vCPUs (AMD EPYC), summing to 40 min.", "r²SCAN single point, 6 runs (29 atoms, 5×5×5 k-mesh, spin-polarised, light settings): 3.6 to 32 min each on 32 vCPUs, summing to 62 min.", "r²SCAN single point, with its SCF unconverged (29 atoms, 5×5×5 k-mesh, spin-polarised, light settings): 17 min on 16 vCPUs (AMD EPYC).", "r²SCAN relaxation (58 atoms, 64 k-points, spin-polarised, 12 steps): 29 min on 16 vCPUs (AMD EPYC).", "r²SCAN single point with band energies (29 atoms, 6×6×6 k-mesh, bands at 59 k-points, spin-polarised): 1.7 min on 16 vCPUs (AMD EPYC).", "Together these used 64 vCPU-hours."]}}